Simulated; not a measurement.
{"formula": "Cs2TlMg2F7", "space_group": "I4/mmm", "property": "electric field gradients and quadrupole couplings", "method": {"name": "r²SCAN", "program": "dft", "known_error": "In our tests on 74 crystals, 83 quadrupole couplings of various elements lay typically 10% from the measured ones, and within 25% four times in five, though small ones can be far off."}, "notes": ["The gradients are for atoms at rest. Vzz is the tensor's principal value of largest size. A coupling is the size of eQVzz/h, for the isotope's tabulated quadrupole moment Q (Stone, IAEA, INDC(NDS)-0833, 2021). A site's number counts its element's sites in the structure's order.", "Spin–orbit coupling is left out, which can move the gradients at and beside Tl. In our tests it moved some heavy elements' by next to nothing, and Bi's in Bi₂Se₃ by over half.", "We haven't compared a gradient at Tl with measurement, so the known error doesn't cover it.", "The remaining notes are on the crystal's structure and ground state.", "Without spin–orbit coupling, the gap in r²SCAN of a halide of Tl or Pb is typically about 10% too narrow.", "With spin–orbit coupling a gap in r²SCAN is usually too narrow, so it needn't be nearer the real one than the gap without."], "values": {"sites": {"Cs": {"Vzz_1e21_V_per_m2": 4.12, "asymmetry": 0.0, "isotope": "133Cs", "quadrupole_coupling_size_MHz": 0.342, "highest_NQR_line_MHz": 0.073}, "Tl": {"Vzz_1e21_V_per_m2": -0.45, "asymmetry": 0.0}, "Mg": {"Vzz_1e21_V_per_m2": -0.96, "asymmetry": 0.0, "Vzz_axis": "along c (towards a neighbouring F)", "isotope": "25Mg", "quadrupole_coupling_size_MHz": 4.62, "highest_NQR_line_MHz": 1.39}, "F1": {"Vzz_1e21_V_per_m2": 4.77, "asymmetry": 0.0}, "F2": {"Vzz_1e21_V_per_m2": 3.16, "asymmetry": 0.0}, "F3": {"Vzz_1e21_V_per_m2": 4.88, "asymmetry": 0.05}}}, "structure": {"cell": {"a": 4.135, "c": 22.938}, "sites": [["Cs", "4e", 0, 0, 0.1859], ["Tl", "2a", 0, 0, 0], ["Mg", "4e", 0, 0, 0.4125], ["F", "2b", 0, 0, 0.5], ["F", "4e", 0, 0, 0.3261], ["F", "8g", 0, 0.5, 0.0886]], "relaxed_in": "r²SCAN", "starting_structure": "a calculated one from the Alexandria database"}, "ground_state": {"method": "r²SCAN", "program": "dft", "energy_above_hull_meV_per_atom": 13, "magnetic_order": "none"}, "run_times": {"this_property": ["r²SCAN single point with electric field gradients (12 atoms, 243 k-points): 15 s on 4 vCPUs (Intel Xeon)."]}}